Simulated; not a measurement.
{"formula": "La2MnPd3Sn4", "space_group": "P-4m2", "property": "orbital make-up of the electronic states", "method": {"name": "r²SCAN, with Löwdin's projections of the states", "program": "our DFT code", "known_error": "In our tests on 61 crystals, our DFT code and VASP agreed within 0.05 eV on a centre and 1 point on a share nine times in ten, but another choice of orbitals often changes a share by 10 to 60% of itself, and typically moves a centre by 0.1 eV, or by 0.3 for an early metal's d and 0.7 for a metal's p."}, "notes": ["Our DFT code projects the states on free atoms' orbitals, made orthogonal by Löwdin's method, and our own script averages over energy, so counts and shares are approximate.", "A shell's centre is the mean energy of the middle 80% of its filled states, over all its element's atoms, and its marks are the means around their 10% and 90% points. Its count includes its share of the bonds, so a formally empty shell has one too.", "Energies are from the Fermi level, and states are counted down to −12 eV, or −17 for La 5d, Sn 5s and Sn 5p. A shell may have gaps between its marks, so its centre is a mean and needn't be a level. Weight in a distant band can pull a mark far out, and the centre too.", "Densities of states are of both spins, and are converged to about 5%, except beside narrow peaks and in dips. Those at the Fermi level are averaged over about 0.1 eV, so beside a steep edge they take in its tail.", "The rest of the states lies in shells that aren't named, such as most elements' outer s, or in no orbital, as between the atoms. Most metals' empty p shells aren't projected on, so their neighbours' counts and shares take in part of that weight.", "The d shell of La is wide enough to take in part of the neighbours' states, so its weight in the filled states and at the Fermi level can be too high.", "The f shell of La is empty in the free atom, so its count is mixed in from other states, and its weight in the filled states and at the Fermi level depends much on the projection.", "These states are calculated without spin–orbit coupling, which would split Sn 5p.", "The remaining notes are on the crystal's structure and ground state.", "r²SCAN can give a metal moments that are too large, or that the real one lacks, and can choose the wrong order."], "values": {"filled_shells": {"La 5d": {"electrons_per_atom": 2.1, "centre_eV": -2.14, "lower_mark_eV": -6.5, "upper_mark_eV": -0.3}, "La 4f": {"electrons_per_atom": 0.2, "centre_eV": -1.53, "lower_mark_eV": -4.5, "upper_mark_eV": -0.2}, "Mn 3d": {"electrons_per_atom": 5.4, "centre_eV": -3.37, "lower_mark_eV": -4.2, "upper_mark_eV": -1.5}, "Pd 4d": {"electrons_per_atom": 9.3, "centre_eV": -3.36, "lower_mark_eV": -4.6, "upper_mark_eV": -1.9}, "Sn 5s": {"electrons_per_atom": 1.4, "centre_eV": -7.65, "lower_mark_eV": -9.5, "upper_mark_eV": -2.7}, "Sn 5p": {"electrons_per_atom": 2.9, "centre_eV": -2.75, "lower_mark_eV": -5.5, "upper_mark_eV": -0.6}}, "states_at_the_fermi_level_per_eV_per_atom": 0.4, "mean_states_per_eV_per_atom_in_ranges_from_the_fermi_level": {"−1.5 to 0 eV": 0.62, "−0.3 to 0 eV": 0.48, "0 to 0.3 eV": 0.42, "0 to 1.5 eV": 0.49}, "shares_at_the_fermi_level_percent": {"Sn 5p": 33, "La 5d": 26, "Pd 4d": 15, "Mn 3d": 10, "Sn 5s": 4, "La 4f": 4, "the rest": 6}, "states_at_the_fermi_level_per_eV_per_atom_of_its_element": {"La 5d": 0.53, "La 4f": 0.087, "Mn 3d": 0.39, "Pd 4d": 0.2, "Sn 5s": 0.044, "Sn 5p": 0.34}}, "structure": {"cell": {"a": 4.532, "c": 11.19}, "sites": [["La", "2g", 0, 0.5, 0.2479], ["Mn", "1a", 0, 0, 0], ["Pd", "1b", 0.5, 0.5, 0], ["Pd", "2g", 0, 0.5, 0.6294], ["Sn", "1c", 0.5, 0.5, 0.5], ["Sn", "1d", 0, 0, 0.5], ["Sn", "2g", 0, 0.5, 0.8651]], "relaxed_in": "r²SCAN", "starting_structure": "a calculated one from the Alexandria database"}, "ground_state": {"method": "r²SCAN", "program": "our DFT code", "energy_above_hull_meV_per_atom": 11, "magnetic_order": "antiferromagnetic"}, "notes_on_the_results": {"notes": ["Within 1.5 eV of the Fermi level the density of states, per eV and atom and averaged over about 0.1 eV, is highest (0.78) at +1.00 eV. It stays above half of that from +0.83 to +1.23 eV. Within 1.5 eV of the Fermi level it is lowest (0.35) at +0.70 eV."]}, "run_times": {"this_property": ["Our DFT code, r²SCAN single point with density of states (20 atoms, 192 k-points, 675-point k-mesh for the density of states, spin-polarised): 2.6 min on 16 vCPUs (AMD EPYC)."]}}